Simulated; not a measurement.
{"formula": "Hf2CrB6", "space_group": "P6/mmm", "property": "plasma frequency and Fermi velocity", "method": {"name": "r²SCAN", "program": "The DFT code and BoltzTraP2 26.3.1", "known_error": "In our tests on 28 metals, its plasma frequencies missed the measured ones by 13% in the median and were mostly too high, most of all in the magnets Fe and FeSn, at 1.7 and 2.6 times the measured."}, "notes": ["BoltzTraP2 interpolated the bands from 462 irreducible k-points. The sums over the Fermi surface are at 300 K, without spin–orbit coupling. The plasma frequency is Drude's, unscreened. All electrons are taken to have one mean free path λ, which isn't calculated. Correlations that make electrons heavier are left out.", "These are the figures of the magnetic order that is given, and can change much with that order.", "The remaining notes are on the crystal's structure and ground state.", "r²SCAN puts the magnetic metals Cr, Fe and Co too low in energy beside many of their compounds, so one that has been made can seem unstable, most of all where that element is among its competing phases.", "r²SCAN can give a metal moments that are too large, or that the real one lacks, and can choose the wrong order."], "structure": {"cell": {"a": 5.343, "c": 3.394}, "sites": [["Hf", "2c", "1/3", "2/3", 0], ["Cr", "1a", 0, 0, 0], ["B", "6k", 0.329, 0, 0.5]], "relaxed_in": "r²SCAN", "starting_structure": "a guess, made by putting other elements into a known structure and scaling its cell"}, "values": {"plasma_frequency_eV": 3.28, "rms_fermi_velocity_1e5_m_per_s": 5.49, "resistivity_times_mean_free_path_1e-16_ohm_m2": 26.6, "lowest_plasma_frequency_eV": 3.22, "highest_plasma_frequency_eV": 3.4, "resistivity_times_mean_free_path_along_best_axis_1e-16_ohm_m2": 23.8, "resistivity_times_mean_free_path_along_worst_axis_1e-16_ohm_m2": 28.2, "spin_polarisation_of_current_percent": -1}, "ground_state": {"method": "r²SCAN", "program": "dft", "energy_above_hull_meV_per_atom": 57, "magnetic_order": "ferromagnetic"}, "notes_on_the_results": {"notes": ["The plasma frequency is 3.22 eV in the ab plane and 3.40 along c, with a root mean square of 3.28.", "The resistivity times λ is 28.2 × 10⁻¹⁶ Ω m² in the ab plane and 23.8 along c, with a harmonic mean of 26.6.", "The mean plasma frequency is 2.30 eV for the majority spin and 2.34 eV for the minority spin, which add in squares. In these sums the two spins have 0.09 and 0.03 states per eV and atom, with root-mean-square velocities of 4.48 and 7.67 × 10⁵ m/s. With one relaxation time, the current's spin polarisation is 1%, in favour of the minority spin."]}, "run_times": {"this_property": ["r²SCAN single point with band energies, 5 runs (9 atoms, 1,215 k-points, spin-polarised): from 9 s (bands at 96 k-points) to 15 s (bands at 320 k-points) on 16 vCPUs (AMD EPYC), summing to 62 s.", "BoltzTraP2, band interpolation and Boltzmann transport, 3 runs (9 atoms, 8 bands): from 13 s (96 irreducible k-points) to 17 s (462 irreducible k-points) on 4 vCPUs (AMD EPYC), summing to 43 s.", "Together these used 19 vCPU-minutes."]}}